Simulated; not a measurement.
{"formula": "TlCeSn2Br8", "space_group": "P2/m", "property": "electric field gradients and quadrupole couplings", "method": {"name": "r²SCAN+U (U = 1 eV on Ce)", "program": "dft", "known_error": "In our tests on 74 crystals, none a known magnet or with a U, 83 quadrupole couplings lay typically 10% from the measured ones, but small ones can be far off, and in four salts with nearly degenerate d orbitals Fe's Mössbauer splittings were mostly 1.6 to 3 times too large."}, "notes": ["The gradients are for atoms at rest. Vzz is the tensor's principal value of largest size. A coupling is the size of eQVzz/h, for the isotope's tabulated quadrupole moment Q (Stone, IAEA, INDC(NDS)-0833, 2021). A site's number counts its element's sites in the structure's order.", "Spin–orbit coupling is left out, which can move the gradients at and beside Tl, Ce and Sn. In our tests it moved some heavy elements' by next to nothing, and Bi's in Bi₂Se₃ by over half.", "We haven't compared a gradient at Tl with measurement, so the known error doesn't cover it.", "The gradients are those of the magnetic state, whose order, uneven filling of the orbitals or slight distortion can give a site a gradient or an asymmetry that the structure's symmetry forbids. Where it makes a site's atoms differ, the largest is given. An NQR line leaves out the hyperfine field of that order, which would split it.", "The remaining notes are on the crystal's structure and ground state.", "In our tests on UO₂, CeO₂ and CeF₃, the gap in r²SCAN+U was about 1 to 3 eV too narrow (against the measured gaps in Chen and Kaltsoyannis, J. Phys. Chem. C 126, 11426, 2022; Lukens et al., Chemical Science, 2023; and Itoh et al., Journal of Luminescence, 2009).", "r²SCAN+U can choose the wrong magnetic order, or give one to a crystal that really has none."], "caution": "The crystal's structure or ground state is in some doubt; see the notes after the results.", "structure": {"cell": {"a": 6.883, "b": 9.083, "c": 7.229, "beta": 90.95}, "sites": [["Tl", "1a", 0, 0, 0], ["Ce", "1b", 0, 0.5, 0], ["Sn", "2l", 0.5, 0.2443, 0.5], ["Br", "2m", 0.2708, 0, 0.6299], ["Br", "2n", 0.2412, 0.5, 0.6675], ["Br", "4o", 0.2546, 0.2727, 0.1574]], "relaxed_in": "r²SCAN+U (U = 1 eV on Ce)", "starting_structure": "a calculated one from the Alexandria database"}, "values": {"sites": {"Tl": {"Vzz_1e21_V_per_m2": -5.15, "asymmetry": 0.55}, "Ce": {"Vzz_1e21_V_per_m2": null}, "Sn": {"Vzz_1e21_V_per_m2": -3.95, "asymmetry": 0.4}, "Br1": {"Vzz_1e21_V_per_m2": -18.8, "asymmetry": 0.48, "Vzz_axis": "at 87° to its shortest bond (to Sn)", "isotope": "79Br", "quadrupole_coupling_size_MHz": 140, "highest_NQR_line_MHz": 72.7}, "Br2": {"Vzz_1e21_V_per_m2": -14.7, "asymmetry": 0.37, "Vzz_axis": "at 79° to its shortest bond (to Ce)", "isotope": "79Br", "quadrupole_coupling_size_MHz": 109, "highest_NQR_line_MHz": 55.9}, "Br3": {"Vzz_1e21_V_per_m2": 15.2, "asymmetry": 0.58, "Vzz_axis": "towards a neighbouring Sn", "isotope": "79Br", "quadrupole_coupling_size_MHz": 114, "highest_NQR_line_MHz": 59.8}}}, "ground_state": {"method": "r²SCAN+U", "program": "dft", "energy_above_hull_meV_per_atom": 56, "magnetic_order": "ferromagnetic", "kind_of_order_is_decided_in_this_method": false}, "notes_on_the_results": {"notes": ["In 10²¹ V/m², Vzz comes out as −1.62 (asymmetry 0.13) at Ce. That isn't given as a value, since the f shell may be partly filled, and this calculation can't be relied on for which of its orbitals are filled.", "By Löwdin's projections, Br1's p orbital along the axis of Vzz holds 1.92 electrons, and the two across it 1.71 each on average; Br2's p orbital along the axis of Vzz holds 1.90 electrons, and the two across it 1.76 each on average; Br3's p orbital along the axis of Vzz holds 1.69 electrons, and the two across it 1.85 each on average. These counts move charge from anions to cations, so they compare only between sites with like neighbours, and to about 0.03 electron. In our tests such counts followed large changes of a gradient, but not always those of about 10%.", "The remaining notes are on the crystal's structure and ground state.", "The magnetic order is undecided, since the lowest states are too close to rank with confidence.", "The electrons with a U may settle in several states, and this is the lowest that a search found in this cell."]}, "run_times": {"this_property": ["r²SCAN+U single point with electric field gradients (12 atoms, 96 k-points, spin-polarised): 46 s on 16 vCPUs (Intel Xeon).", "r²SCAN+U single point (12 atoms, 96 k-points, spin-polarised): 49 s on 16 vCPUs (Intel Xeon).", "Together these used 25 vCPU-minutes."]}}